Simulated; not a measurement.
{"material": "amorphous Co₃₈Ni₃₂B₃₀", "nominal_atomic_percent": {"B": 30.0, "Co": 38.0, "Ni": 32.0}, "how_its_cells_were_made": "The learned potential PET-OMat-S 1.0 cooled 4 melts of about 100 atoms (starting temperature 2400 to 2800 K) at 67 to 78 K/ps, with its pressure corrected to DFT's, to 45% of their starting temperature, and then to 300 K in a few ps. VASP, in r²SCAN at one k-point, with collinear spin from a ferromagnetic start, then relaxed each glass's atoms and volume at 0 K. So fast a quench leaves more disorder than a real glass has, and the composition may really crystallise or unmix.", "cell": "Number 2 of 4. One cell's values scatter about the glass's.", "atoms_in_the_cell": {"B": 30, "Co": 38, "Ni": 32}, "structure": {"method": "A learned potential's quench, relaxed in r²SCAN by VASP.", "cubic_cell_side_angstrom": 9.705, "positions_angstrom": {"B": [[4.4, 6.18, 5.95], [3.09, 4.9, 0.04], [3.85, 0.86, 1.14], [4.96, 7.18, 1.28], [3.15, 7.87, 3.64], [0.23, 5.92, 1.47], [7.17, 7.15, 4.55], [7.97, 5.65, 3.89], [4.89, 4.59, 9.34], [7.85, 1.81, 7.89], [1.64, 0.87, 5.79], [1.44, 0.36, 7.53], [6.23, 1.98, 3.05], [8.3, 6.75, 0.95], [5.96, 7.28, 8.56], [2.03, 8.38, 0.3], [1.95, 4.24, 7.1], [4.51, 1.14, 5.37], [7.27, 4.63, 8.4], [9.42, 2.31, 3.14], [4.86, 5.07, 4.04], [6.59, 1.66, 9.34], [4.37, 2.4, 6.67], [0.04, 8.95, 2.79], [5.04, 9.24, 5.95], [8.85, 7.74, 6.97], [6.64, 8.36, 3.3], [1.45, 2.3, 0.63], [2.05, 4.07, 4.03], [9.04, 4.74, 5.41]], "Co": [[6.47, 5.82, 0.26], [2.9, 7.14, 1.74], [7.62, 3.32, 6.33], [5.57, 5.49, 7.57], [7.89, 1.55, 4.65], [9.66, 3.85, 7.27], [0.53, 3.06, 4.9], [3.75, 4.33, 5.72], [8.07, 3.67, 3.98], [2.07, 4.84, 1.83], [6.79, 7.71, 6.55], [7.95, 7.59, 8.83], [4.54, 7.81, 7.21], [4.45, 5.17, 1.59], [4.56, 1.41, 8.94], [2.44, 8.16, 8.03], [0.28, 5.21, 3.42], [4.16, 1.4, 3.0], [8.07, 3.14, 9.38], [0.19, 0.97, 1.54], [8.16, 8.94, 4.94], [8.12, 9.55, 7.35], [3.08, 5.87, 3.82], [9.44, 1.43, 6.45], [8.44, 7.34, 2.87], [1.93, 2.27, 7.26], [8.02, 4.99, 1.9], [5.59, 2.81, 4.9], [5.92, 0.79, 1.35], [1.39, 5.31, 5.54], [2.27, 9.49, 2.16], [5.94, 0.32, 4.22], [6.75, 8.2, 1.16], [7.8, 2.33, 1.88], [7.92, 0.11, 2.68], [0.2, 8.04, 1.09], [9.01, 5.37, 9.34], [6.09, 9.31, 8.58]], "Ni": [[1.18, 7.62, 3.68], [0.53, 0.63, 4.09], [9.15, 6.78, 5.22], [1.59, 6.36, 9.62], [0.61, 6.53, 7.44], [4.08, 8.83, 0.22], [6.18, 1.14, 6.63], [3.5, 0.41, 7.01], [3.68, 3.64, 8.1], [8.06, 5.72, 7.04], [1.77, 2.39, 2.77], [6.11, 6.43, 2.84], [4.16, 6.55, 9.3], [0.16, 1.73, 8.84], [2.25, 0.67, 9.43], [8.06, 0.39, 0.07], [3.79, 3.62, 3.24], [4.67, 8.68, 2.58], [2.88, 2.23, 5.01], [5.05, 7.63, 4.74], [6.11, 4.02, 2.88], [0.32, 8.85, 8.63], [0.73, 8.76, 6.13], [2.96, 5.85, 7.44], [0.08, 3.54, 1.41], [3.08, 9.56, 4.62], [5.99, 3.1, 8.01], [6.37, 5.38, 5.2], [5.81, 3.23, 0.73], [2.69, 7.4, 5.63], [1.46, 3.94, 9.14], [3.33, 2.88, 0.85]]}}, "density": {"method": "The volume that VASP's r²SCAN gave after the learned potential's quench.", "known_error": "Against 31 measured amorphous metals it was 3% high on average, and its root-mean-square error in a change was 9%.", "g_per_cm3": 8.07}}